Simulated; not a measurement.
{"formula": "Si2(CN2)N2", "space_group": "Aea2", "property": "point defect", "of": {"defect": "interstitial Mo"}, "method": {"name": "HSE06 supercell at one k-point, with the atoms relaxed from where r²SCAN left them after a search in PBEsol, and corrected for its size, with r²SCAN's changes of energy in a larger supercell of 168 atoms", "program": "VASP 6.6.1, with our DFT code for the band gap and the permittivities, and pydefect 0.10.1 for the correction", "known_error": "Twelve levels of V to Ni in five semiconductors, none an oxide or halide, lay 0.2 eV too near the valence band on average and up to 0.75; those tests had no larger supercell, no relaxation in the hybrid and no 4d or 5d guest. This method failed a later check on impurities of many sorts, though it would have passed without the cases in Ge. It missed 11 of 52 measured levels, and we allowed at most a fifth. With each missed one put at a band edge, it was off by 17% of the gap on average, and a guess of mid-gap by 24%. That leaves out 54 more, which it hadn't settled or hadn't been run for. Of the 33 in hosts other than Ge it missed 2, and was off by 9%, against that guess's 24%."}, "notes": ["Charges from +6 to −4 were calculated, in a supercell of 84 atoms whose images lie 10.9 Å apart. There, at one mean-value k-point, away from Γ, VASP relaxed 65 defect structures with PBEsol, and then, with r²SCAN, the best at each charge that the defect held. A relaxation stops, often at its first step in the second functional, once it is predicted to gain under 4 meV more in the first or 8 meV in the second, and that gain is counted. One that runs out of steps may have up to 50 meV left. The size correction (after Kumagai and Oba) uses a static permittivity of 4.9 to 8.8 by axis.", "VASP then relaxed the perfect cell and ten of the defect's structures in HSE06, on the same lattice. The perfect cell's atoms moved by up to 0.02 Å, which gained 0.03 eV, and the defect's structures were given the same moves beforehand. The valence-band top is the perfect cell's highest level, moved by r²SCAN's step from its k-point to the true top. The gap of 5.79 eV is HSE06's by our DFT code on r²SCAN's structure, plus the 0.02 eV by which relaxing widened it at the cell's k-point.", "Each charge's spin was chosen at a k-point that splits degenerate levels, and in PBEsol unless another came close there, so a higher one may be the true one. Only its likeliest places were calculated, so a lower one may have been missed. Only the nearest neighbours are listed, so longer bonds may be left out.", "The remaining notes are on the crystal's structure and ground state.", "The gap in r²SCAN is typically 20 to 30% too narrow, by our tests."], "caution": "Some of these results are doubtful; see the notes after them.", "structure": {"cell": {"a": 5.469, "b": 13.925, "c": 4.85}, "sites": [["Si", "8b", 0.0971, 0.2023, 0], ["C", "4a", 0, 0, 0.0489], ["N", "8b", 0.0286, 0.0856, 0.0551], ["N", "8b", 0.1257, 0.2281, 0.6543]], "relaxed_in": "r²SCAN", "starting_structure": "a calculated one from the Materials Project"}, "values": {"host_band_gap_eV": 5.79, "stable_charges": null, "transition_levels": [{"charges": "+3/+2", "above_valence_band_eV": 0.47, "below_conduction_band_eV": 5.33}, {"charges": "+2/+1", "above_valence_band_eV": 1.39, "below_conduction_band_eV": 4.4}, {"charges": "+1/0", "above_valence_band_eV": 2.17, "below_conduction_band_eV": 3.62}, {"charges": "0/-1", "above_valence_band_eV": 3.69, "below_conduction_band_eV": 2.1}, {"charges": "-1/-3", "above_valence_band_eV": null, "below_conduction_band_eV": null}, {"charges": "-3/-4", "above_valence_band_eV": 5.53, "below_conduction_band_eV": 0.26}], "capture_of_a_carrier": {"charge_before": 1, "captures": "electron", "zero_phonon_line_eV": 3.62, "relaxation_energy_eV": 1.05, "mean_phonon_energy_meV": 75, "huang_rhys_factor": 14.0, "classical_barrier_to_nonradiative_capture_eV": 1.58, "emission_peak_if_radiative_eV": 2.57, "emission_width_at_300_K_eV": 0.7}}, "ground_state": {"method": "r²SCAN", "program": "our DFT code", "energy_above_hull_meV_per_atom": 85, "magnetic_order": "none"}, "notes_on_the_results": {"notes": ["The study in r²SCAN has these doubts. The closed shell at a charge of −2 came out unstable beside a stable open one, from whose structure it wasn't started. So a lower form or spin of it may have been missed, and its energy and levels aren't settled. The hybrid started only from its structures, so a level beside a charge of −2 isn't settled here either.", "With r²SCAN, VASP also relaxed the states that are stable or nearly so in a larger supercell, of 168 atoms whose images lie 13.9 Å apart, and corrected them likewise. That changed their energies by −0.10 eV at +3, −0.10 eV at +2, −0.06 eV at +1, −0.03 eV at 0, −0.04 eV at −1, −0.08 eV at −2, −0.11 eV at −3 and −0.17 eV at −4. HSE06 wasn't run in that cell, and its energies at those charges are given the same changes.", "As the Fermi level rises through the gap, the defect's charge seems to go from +3 to +2, then +1, then 0, then −1, then −3, then −4. (+3/+2) lies 0.47 eV above the valence-band top and 5.33 eV below the conduction-band bottom. (+2/+1) lies 1.39 eV above the valence-band top and 4.40 eV below the conduction-band bottom. (+1/0) lies 2.17 eV above the valence-band top and 3.62 eV below the conduction-band bottom. (0/−1) lies 3.69 eV above the valence-band top and 2.10 eV below the conduction-band bottom. (−1/−3) isn't settled, and came out 5.20 eV above the valence-band top and 0.60 eV below the conduction-band bottom. It takes more than one electron at once (negative U), and there the charge −2 lies 0.27 eV higher. (−3/−4) lies 5.53 eV above the valence-band top and 0.26 eV below the conduction-band bottom.", "Counting from the valence-band top, the study from r²SCAN's energies, in HSE06's gap of 5.77 eV on r²SCAN's structure, has (+3/+2) at 0.29 eV; (+2/+1) at 1.26 eV; (+1/0) at 2.13 eV; (0/−1) at 3.73 eV; (−1/−3) at 5.11 eV; (−3/−4) at 5.52 eV. Not all of that study's levels are settled.", "At a charge of +3, with one unpaired electron and 89% of the atoms' spin on one Mo, it has 5 N at 2.13 to 2.20 Å. At a charge of +2, it has 5 N at 1.99 to 2.25 Å and 1 C at 2.10 Å. At a charge of +1, with one unpaired electron and 83% of the atoms' spin on one Mo, it has 4 N at 1.99 to 2.39 Å and 2 C at 2.07 to 2.10 Å. At a charge of 0, it has 3 N at 2.02 Å and 3 C at 2.07 to 2.14 Å. At a charge of −1, with one unpaired electron and 79% of the atoms' spin on one Mo, it has 3 C at 2.10 to 2.14 Å, 5 N at 2.13 to 2.39 Å and 1 Si at 2.89 Å.", "At a charge of −2 it can rearrange, but the best such structure that was found misses being stable by 0.27 eV where it comes nearest: it has 4 C at 2.12 to 2.21 Å, 5 N at 2.21 to 2.36 Å and 2 Si at 2.89 Å, and 2 C atoms have moved 0.8 Å towards it.", "At a charge of +6 the run of a structure that isn't among the stable ones in r²SCAN didn't finish soundly, and is left out.", "The defect's own relaxation in HSE06 gained 0.04 eV at +4, 0.35 eV at +3, 0.17 eV at +2, 0.05 eV at +1, 0.04 eV at 0, 0.03 eV at −1, 0.05 eV at −2, 0.03 eV at −3 and 0.04 eV at −4.", "At a charge of +1 the defect can capture an electron from the conduction-band bottom, which frees 3.62 eV. The atoms then move, by 3.3 amu^½ Å in mass-weighted distance, and give 1.05 eV to phonons, so the emission peaks at 2.57 eV. Of that relaxation, 0.27 eV is the correction for the cell's size, mostly for the ions' polarisation beyond it. The motion and its forces are only those within the cell. By the forces that set off that motion, the phonons' mean energy is 75 meV, and so the Huang–Rhys factor is 14. That makes the band 0.66 eV wide at half its height in the cold, and 0.70 eV at 300 K. The two states' parabolas cross 1.6 eV up, which is the classical barrier to capture without light. Any error in HSE06's gap passes into these energies. Stiff modes rule the phonons' mean energy, so the Huang–Rhys factor is a lower bound. This isn't the light of a transition within Mo's own d or f shells, which wasn't calculated. In our one test, HSE06 put the emission of C in GaN 0.6 eV too low.", "At a charge of −4 at least one starting structure didn't settle, or rearranged the whole cell, and is left out. Where Mo has a partly filled d or f shell, its levels are less sure, since its starting structures and spins come from semilocal functionals, and a hybrid too can misplace such a shell. That near the conduction-band bottom, and at so high a charge, (−3/−4) may not lie in the gap at all, given the error of the correction for the cell's size.", "In the study in r²SCAN, the last hole at a charge of +3 is bound hardly more deeply, if at all, than one that traps itself in the perfect crystal, which gains 0.30 eV with its self-interaction avoided. So it may belong or pass to the host, and that charge may not be stable. In the study in r²SCAN, the last electron at a charge of −4 is bound hardly more deeply, if at all, than one that traps itself in the perfect crystal, which gains 1.38 eV with its self-interaction avoided. So it may belong or pass to the host, and that charge may not be stable. HSE06 often makes so wide a gap too narrow, by a few tenths of an eV or, in the widest, by over 2 eV, so levels may lie further from one edge or both than is given, and one just inside the true gap may be missed.", "This defect has no settled list of stable charges in r²SCAN, HSE06 or DD-RSH-CAM, so the functionals aren't compared on those, or on whether it has donor or acceptor levels. Of the levels that can be compared, (+3/+2) differs most: r²SCAN, HSE06 and DD-RSH-CAM put it 5%, 8% and 24% of the way up their gaps, and differ by 19% of the gap. Levels that aren't settled in r²SCAN, HSE06 or DD-RSH-CAM are left out of this comparison, and the functionals may differ more on those. These results aren't independent: each hybrid starts from r²SCAN's structures and spins and tries no other charge, and r²SCAN takes HSE06's band edges.", "Across a series of dopants between the atoms in this crystal, r²SCAN and HSE06 agree on the trend of the levels that both give as values. Among 5 dopants, 22 pairs of those levels have the same charges and lie at least 5% of the gap apart in some functional, and both put 22 of these pairs in the same order. That leaves out any level that one of them doesn't settle, on which they may agree less. DD-RSH-CAM has too few of those levels to be compared."]}, "run_times": {"this_property": ["Our DFT code, r²SCAN single point (14 atoms, 75 k-points): 8 s on 4 vCPUs (AMD EPYC).", "Our DFT code, HSE06 single point with band energies (14 atoms, 36 k-points, bands at 5 k-points): 26 s on 16 vCPUs (AMD EPYC).", "Our DFT code, r²SCAN single point with band energies (14 atoms, 144 k-points, bands at 4 k-points): 12 s on 4 vCPUs (AMD EPYC).", "Our DFT code, r²SCAN DFPT Γ-point phonons, permittivity and Born charges with their ground state (14 atoms, 75 k-points, further k-points of its own for the field's response): 12 s on 16 vCPUs (AMD EPYC).", "pydefect, finite-size charge corrections, 87 runs: 2 to 4 s each on 4 vCPUs, summing to 3.7 min.", "Its runs, timed or not, include those on the perfect crystal, and the semilocal search for the defect's structures."]}}